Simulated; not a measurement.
{"formula": "ZrRu3C", "space_group": "Pm-3m", "property": "phonon spectrum", "method": {"name": "harmonic phonons by finite displacements in r²SCAN", "program": "The DFT code for the forces and phonopy 4.13 for the interpolation, with our own scripts for the force constants and sums", "known_error": "In our tests on crystals that r²SCAN makes metals without moments, the entropy at 298 K was typically 2% from the measured one and at worst 13% too low (13 crystals), the highest optical frequency at Γ, without any longitudinal shift, typically 4% and at worst 14% (14), and the zone's boundary wasn't tested."}, "notes": ["The force constants are from frozen waves at 5 distinct wavevectors, on a superlattice that is at least 11 Å across.", "The electrons are smeared by 0.15 eV, which weakens any anomaly that comes from the Fermi surface.", "The sums over the modes are given whether or not the crystal survives to each temperature, and leave out anharmonicity, thermal expansion and the electrons' part.", "The k-points can move a metal's low modes far: in our tests a denser mesh raised one by half in one metal, and made a large imaginary one real in another.", "An instability that the Fermi surface causes between the calculated wavevectors could be missed, as could a weak one to a uniform strain.", "The Debye temperature is that of a Debye spectrum with the same mean frequency, and can lie far from the usual one, which rests on the sound waves.", "The dispersion's lines are in the reciprocal axes of the conventional cell, and run from Γ up to the wave that doubles the primitive cell. A point with * is interpolated, which is least sure for the lowest branches, and can make a real mode imaginary."], "structure": {"cell": {"a": 4.072}, "sites": [["Zr", "1a", 0, 0, 0], ["Ru", "3c", 0, 0.5, 0.5], ["C", "1b", 0.5, 0.5, 0.5]], "relaxed_in": "r²SCAN", "starting_structure": "a calculated one from the Materials Project"}, "values": {"has_imaginary_modes": false, "highest_frequency_cm-1": 727, "optical_frequencies_at_gamma_cm-1": [156, 156, 156, 161, 161, 161, 167, 167, 167, 504, 504, 504], "frequencies_at_zone_boundary_cm-1": {"R": [127, 127, 127, 136, 136, 136, 169, 169, 169, 193, 193, 330, 727, 727, 727], "X": [128, 128, 141, 141, 174, 174, 174, 174, 181, 199, 203, 258, 485, 485, 724], "M": [130, 150, 150, 165, 167, 177, 177, 177, 177, 202, 204, 300, 458, 712, 712]}, "dispersion_cm-1": {"(ζ, 0, 0)": {"ζ = 0": [0, 0, 0, 156, 156, 156, 161, 161, 161, 167, 167, 167, 504, 504, 504], "ζ = 1/8*": [41, 41, 71, 160, 160, 162, 162, 168, 168, 168, 169, 185, 503, 503, 541], "ζ = 1/4*": [79, 79, 127, 159, 159, 167, 167, 170, 170, 183, 184, 223, 498, 498, 624], "ζ = 3/8*": [109, 109, 151, 151, 166, 172, 172, 173, 173, 196, 197, 249, 490, 490, 696], "ζ = 1/2": [128, 128, 141, 141, 174, 174, 174, 174, 181, 199, 203, 258, 485, 485, 724]}, "(ζ, ζ, 0)": {"ζ = 0": [0, 0, 0, 156, 156, 156, 161, 161, 161, 167, 167, 167, 504, 504, 504], "ζ = 1/8*": [55, 58, 98, 162, 163, 165, 165, 168, 168, 173, 183, 191, 502, 535, 546], "ζ = 1/4*": [96, 109, 161, 166, 168, 168, 172, 172, 177, 188, 203, 243, 491, 612, 631], "ζ = 3/8*": [122, 147, 158, 160, 167, 173, 176, 178, 181, 199, 205, 284, 470, 684, 692], "ζ = 1/2": [130, 150, 150, 165, 167, 177, 177, 177, 177, 202, 204, 300, 458, 712, 712]}, "(ζ, ζ, ζ)": {"ζ = 0": [0, 0, 0, 156, 156, 156, 161, 161, 161, 167, 167, 167, 504, 504, 504], "ζ = 1/8*": [67, 67, 118, 163, 165, 165, 169, 169, 173, 185, 185, 197, 535, 535, 552], "ζ = 1/4": [112, 112, 159, 163, 163, 173, 177, 177, 182, 205, 205, 261, 611, 611, 641], "ζ = 3/8*": [130, 130, 140, 146, 146, 155, 174, 174, 180, 199, 199, 312, 691, 691, 705], "ζ = 1/2": [127, 127, 127, 136, 136, 136, 169, 169, 169, 193, 193, 330, 727, 727, 727]}}, "density_of_states": {"bin_width_cm-1": 40, "percent_of_modes": [0, 1, 4, 20, 43, 6, 3, 2, 0, 0, 0, 0, 4, 2, 2, 2, 2, 5, 1]}, "mean_frequency_cm-1": 260, "mean_frequency_by_element_cm-1": {"Zr": 162, "Ru": 182, "C": 592}, "debye_temperature_of_the_mean_frequency_K": 499, "widest_gap_cm-1": 128, "branch_groups": [{"branches": 12, "range_cm-1": [0, 330], "kinetic_energy_percent": {"Ru": 74, "Zr": 25}}, {"branches": 3, "range_cm-1": [458, 727], "kinetic_energy_percent": {"C": 95}}], "zero_point_energy_meV_per_atom": 48.4, "vibrational_free_energy_meV_per_atom": {"50 K": 48, "100 K": 46, "200 K": 33, "298 K": 11, "600 K": -98, "1000 K": -299}, "vibrational_entropy_J_per_K_mol_atoms": {"50 K": 1.3, "100 K": 6.9, "200 K": 17.9, "298 K": 25.9, "600 K": 41.8, "1000 K": 54.2}, "isochoric_heat_capacity_J_per_K_mol_atoms": {"50 K": 4.1, "100 K": 12.4, "200 K": 18.8, "298 K": 21.3, "600 K": 23.8, "1000 K": 24.5}, "isochoric_specific_heat_at_298_K_J_per_g_K": 0.262, "mean_on_site_force_constant_N_per_m": {"Zr": 147, "Ru": 222, "C": 259}, "rms_displacement_along_one_axis_at_298_K_Å": {"Zr": 0.06, "Ru": 0.055, "C": 0.062}, "rms_displacement_along_one_axis_at_0_K_Å": {"Zr": 0.034, "Ru": 0.032, "C": 0.051}}, "ground_state": {"method": "r²SCAN", "program": "dft", "energy_above_hull_meV_per_atom": 30, "magnetic_order": "none"}, "notes_on_the_results": {"notes": ["The zone's boundary is listed only where a wave doubles the cell. The softest mode there has 100% of its kinetic energy on Ru. Ru moves furthest."]}, "run_times": {"this_property": ["r²SCAN single point (5 atoms, 12×12×12 k-mesh): 19 s on 4 vCPUs (Intel Xeon).", "r²SCAN single point, 11 runs: from 17 s (5 atoms, 12×12×12 k-mesh) to 2.9 min (20 atoms, 432 k-points) on 16 vCPUs, summing to 10 min.", "phonopy, phonon spectrum and thermal properties from given force constants (5 atoms): 2 s on 4 vCPUs (Intel Xeon).", "phonopy, phonon density of states from given force constants (5 atoms): 2 s on 4 vCPUs (Intel Xeon).", "phonopy, phonon dispersion from given force constants (5 atoms): 1 s on 4 vCPUs (Intel Xeon).", "Together these used 2.7 vCPU-hours."]}}